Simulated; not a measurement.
{"formula": "NaEu(C2O4)(SO3)·3H2O", "space_group": "P-1", "property": "surface energy and band edges", "of": {"face": "(0 1 -1)", "termination": "half a plane of H, with H at 0.20 Å beneath it as cut"}, "method": {"name": "r²SCAN+rVV10 on a slab, with HSE06 for the band edges that are marked so", "program": "dft", "known_error": "Magnets with a gap are untested, and on ten faces of other crystals ionisation energies were on average 0.8 eV too low in r²SCAN and 0.4 eV off in HSE06, and up to 1.7 and 1.1 too low."}, "notes": ["The slab was started in the crystal's magnetic order, and no other was tried at the face.", "Its f electrons can settle in other orbitals than the crystal's, which isn't checked directly. In our tests that moved a metal's surface energy by about 0.1 J/m², and made an oxide's far too high.", "The moments are sizes, for each element's outermost atoms, however deep those lie. Each is within a sphere whose radius is about 0.4 of its atom's shortest bond, so a change in that bond at the face changes the value by that alone.", "The cut leaves half of one plane on each side, and a face that ends in a whole plane can have very different values.", "The cut breaks 5.6 Na–O (2.32 to 2.38 Å) and 2.8 Eu–O (2.39 Å) bonds per nm², besides 5.6 H···O (1.73 to 1.79 Å) hydrogen bonds, for the two new faces together.", "The slab's atoms weren't shaken in DFT, so any distortion that orders the orbitals at the face may have been missed. In our tests with a U on six faces whose ions have a choice of orbitals, shaking lowered two surface energies, by 12 and 23%.", "The slab is bare and stoichiometric. A learned potential (PET-OMat) chose its cut and starting positions, from which r²SCAN+rVV10 relaxed it, with its middle held. A reconstruction may have been missed.", "The remaining notes are on the crystal's structure and ground state.", "r²SCAN puts Eu's filled 4f levels too high, which narrows the gap of a compound of divalent Eu or closes it, and its volume can be 5% too small. It also binds trivalent Eu too weakly, by about 0.6 eV for each Eu atom beyond its usual error, in our test against measurement.", "Beside the open 4f shell of trivalent Ce, Eu or Yb, the gap in r²SCAN+rVV10 usually opens at the 4f levels, and was 4 to 8 times too narrow in our tests on five oxides.", "r²SCAN+rVV10 can choose the wrong magnetic order, or give one to a crystal that really has none."], "caution": "Some of these results are doubtful; see the notes after them.", "structure": {"cell": {"a": 6.279, "b": 8.388, "c": 9.484, "alpha": 89.16, "beta": 72.04, "gamma": 69.47}, "sites": [["Na", "2i", 0.2387, 0.4653, 0.0651], ["Eu", "2i", 0.3748, 0.1283, 0.3378], ["H", "2i", 0.0425, 0.2078, 0.9594], ["H", "2i", 0.1152, 0.7162, 0.8754], ["H", "2i", 0.0734, 0.0287, 0.7517], ["H", "2i", 0.1568, 0.1806, 0.7154], ["H", "2i", 0.4254, 0.6925, 0.1959], ["H", "2i", 0.4946, 0.4926, 0.7515], ["C", "2i", 0.0047, 0.4702, 0.5766], ["C", "2i", 0.4709, 0.9197, 0.0232], ["S", "2i", 0.2617, 0.7678, 0.55], ["O", "2i", 0.0028, 0.6977, 0.9648], ["O", "2i", 0.0054, 0.8847, 0.6348], ["O", "2i", 0.11, 0.42, 0.3129], ["O", "2i", 0.1284, 0.3157, 0.577], ["O", "2i", 0.1712, 0.0848, 0.778], ["O", "2i", 0.3746, 0.7029, 0.6727], ["O", "2i", 0.3888, 0.8929, 0.4837], ["O", "2i", 0.4055, 0.9065, 0.1604], ["O", "2i", 0.4711, 0.5711, 0.1667], ["O", "2i", 0.4935, 0.8152, 0.9215]], "relaxed_in": "r²SCAN+rVV10", "starting_structure": "a measured one from the Crystallography Open Database", "slab": {"atoms": 126, "thickness_A": 18.7, "surface_cell": {"a": 6.28, "b": 11.33, "gamma": 87.9}}}, "values": {"surface_energy_J_per_m2": 0.44, "ionisation_energy_eV": 6.29, "electron_affinity_eV": 6.17, "ionisation_energy_hse06_eV": 7.07, "electron_affinity_hse06_eV": 4.87, "gap_at_face_eV": 0.12, "tensile_surface_stress_averaged_over_directions_N_per_m": -0.1, "outer_atoms_move_out_from_slab_middle_A": {"H": 0.03}, "moment_within_spheres_of_topmost_atoms_μB": {"Eu": 6.04}, "their_moment_within_spheres_in_the_crystal_μB": {"Eu": 6.01}}, "ground_state": {"method": "r²SCAN+rVV10", "program": "dft", "energy_above_hull_meV_per_atom": 64, "magnetic_order": "ferromagnetic", "kind_of_order_is_decided_in_this_method": false}, "notes_on_the_results": {"notes": ["Relaxing moves H atoms by up to 1.6 Å, so the values are of a face that has rearranged, and may no longer end as it was cut.", "The remaining notes are on the crystal's structure and ground state.", "Its Eu has a moment of about 6 μB, which marks it as trivalent, or nearly so. The real trivalent ion has no moment in its ground state, since its orbital moment, which is left out here, cancels its spin. r²SCAN+rVV10 also puts its one empty majority-spin 4f level at or just above the Fermi level, which closes any real gap or makes it far too narrow.", "The magnetic order is undecided, since the lowest states are too close to rank with confidence."]}, "run_times": {"this_property": ["The learned potential PET-OMat, first guess at the structure, which DFT may not use (42 atoms): 16 s on 4 vCPUs (AMD EPYC).", "The learned potential PET-OMat, screening and relaxations of candidate slabs, 4 runs: from 4.7 min (at most 96 atoms, 1 face) to 15 min (at most 200 atoms, 6 faces) on 16 vCPUs, summing to 38 min.", "r²SCAN+rVV10 relaxation in a fixed cell, 11 runs (spin-polarised, cell with vacuum): from 2.0 min (84 atoms, 30 k-points, 2 steps) to 9.7 min (126 atoms, 20 k-points, 10 steps) on 16 vCPUs (AMD EPYC), summing to 53 min.", "r²SCAN+rVV10 single point, 14 runs (spin-polarised): from 41 s (42 atoms, 90 k-points) to 7.0 min (126 atoms, 63 k-points, cell with vacuum) on 16 vCPUs (AMD EPYC), summing to 47 min.", "r²SCAN+rVV10 single point with band energies, 5 runs (spin-polarised): from 17 s (42 atoms, 18 k-points, bands at 1 k-point) to 8.7 min (126 atoms, 42 k-points, bands at 17 k-points, cell with vacuum) on 16 vCPUs (AMD EPYC), summing to 26 min.", "HSE06 single point with band energies (42 atoms, 18 k-points, bands at 3 k-points, spin-polarised): 80 s on 16 vCPUs (AMD EPYC).", "HSE06 single point, 2 runs (84 atoms, spin-polarised, cell with vacuum): 12 min (8 k-points) and 14 min (9 k-points) on 16 vCPUs (AMD EPYC).", "HSE06 single point, unfinished (84 atoms, 12 k-points, spin-polarised, cell with vacuum): 19 h on 16 vCPUs (AMD EPYC).", "Together these used 351 vCPU-hours.", "These runs were for 4 cuts of its faces together."]}}